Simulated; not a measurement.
{"formula": "Ni4Ga3Si", "space_group": "R3", "property": "relaxed structure and formation energy", "method": {"name": "r²SCAN", "program": "dft", "known_error": "On alloys and other crystals with few anions or none in our tests, it missed measured formation enthalpies by 0.05 eV per atom and volumes by 1.5% on average. Its competing phases and elements may have used any of our builds. Put on one zero, their energies agreed within 0.13 meV per atom in nine of ten, but about one magnetic run in fifty ended in another state."}, "notes": ["A learned potential took the relaxation's first steps, and DFT finished it. No distortion of lower symmetry was looked for, except any that an order of spins or orbitals brings, so the crystal may be unstable against one.", "The hull is built from a list of measured and predicted phases of these elements, in the same method. Most of those were relaxed by a learned potential and then loosely by DFT, which in a few left the potential's cell as it was.", "In our tests the cohesive energies of 22 transition metals missed by 0.4 eV per atom on average, and a compound carries its elements' errors in proportion.", "The states at the Fermi level are averaged over about 0.1 eV.", "A label such as Ni1 counts that element's sites, in the structure's order.", "The formation energy is relative to ferromagnetic fcc Ni, α-Ga and diamond Si.", "Our list of phases has no other structure of this formula, so none was compared.", "The relaxed crystal is itself among the listed phases, one from the Materials Project."], "values": {"formation_energy_eV_per_atom": -0.429, "energy_above_hull_meV_per_atom": 36, "cohesive_energy_eV_per_atom": 4.4, "band_gap_eV": 0.0, "states_at_fermi_level_per_eV_per_atom": 0.24, "unenhanced_sommerfeld_coefficient_mJ_per_K2_per_mol_of_atoms": 0.57, "density_g_per_cm3": 8.22, "volume_Å3_per_atom": 11.92, "magnetic_order": "none", "dimensions_of_bonding": 3, "is_polar": true, "nearest_neighbours_Å": {"Ni–Si": 2.26, "Ni–Ga": 2.4}, "neighbours": {"Ni1": "1 Si at 2.26 Å, 6 Ga (3 at 2.42 and 3 at 2.54 Å) and 6 Ni (3 at 2.73 and 3 at 2.91 Å)", "Ni2": "2 Si at 2.34 and 2.54 Å, 5 Ga at 2.40 to 2.52 Å and 6 Ni at 2.73 to 2.91 Å", "Ga": "7 Ni at 2.40 to 2.54 Å, 4 Ga (2 at 2.80 and 2 at 2.81 Å) and 2 Si at 2.84 and 2.86 Å", "Si": "7 Ni (1 at 2.26, 3 at 2.34 and 3 at 2.54 Å) and 6 Ga (3 at 2.84 and 3 at 2.86 Å)"}, "lowest_mixture_of_other_formulas": [{"formula": "Ni2Ga3", "space_group": "P-3m1", "share_of_atoms": 0.625, "formation_energy_eV_per_atom": -0.426, "structure_is_from": "the Materials Project"}, {"formula": "Ni2Si", "space_group": "Pnma", "share_of_atoms": 0.375, "formation_energy_eV_per_atom": -0.529, "structure_is_from": "the Materials Project"}], "energy_above_that_mixture_meV_per_atom": 36}, "structure": {"cell": {"a": 6.511, "c": 7.789}, "sites": [["Ni", "3a", 0, 0, 0], ["Ni", "9b", 0.0302, 0.2625, 0.4924], ["Ga", "9b", 0.1085, 0.709, 0.918], ["Si", "3a", 0, 0, 0.7093]], "relaxed_in": "r²SCAN", "before_relaxation": {"source": "a calculated one from the Materials Project", "space_group": "R3", "cell": {"a": 6.571, "c": 7.856}, "sites": [["Ni", "3a", 0, 0, 0], ["Ni", "9b", 0.03, 0.2637, 0.4891], ["Ga", "9b", 0.1064, 0.7084, 0.9165], ["Si", "3a", 0, 0, 0.7069]]}}, "notes_on_the_results": {"notes": ["No lower state came from starting with parallel spins."]}, "run_times": {"relaxation_and_ground_state": ["r²SCAN single point, 5 runs (8 atoms): from 15 s (108 k-points, spin-polarised) to 23 s (432 k-points, spin-polarised, light settings) on 4 vCPUs, summing to 1.7 min.", "r²SCAN relaxation (8 atoms, 432 k-points, 6 steps): 13 s on 4 vCPUs (AMD EPYC 9R45).", "r²SCAN single point with band energies (8 atoms, 432 k-points, bands at 342 k-points): 42 s on 4 vCPUs (Intel Xeon Platinum 8488C).", "Together these used 11 vCPU-minutes."]}}